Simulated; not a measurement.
{"formula": "HfTi2Bi", "space_group": "P4/mmm", "property": "magnetic ordering temperature, exchange couplings and magnons", "method": {"name": "r²SCAN linear response, with a classical Monte Carlo", "program": "The DFT code and UppASD 6.0.2"}, "notes": ["The spins are turned slightly, with all the electrons free to relax, and the energy is mapped on E = −Σ J e·e over pairs of unit vectors, so a positive J favours parallel spins.", "The model leaves out anisotropy, which can hold a collinear order against a small gain.", "The Curie–Weiss temperature is much rougher than an ordering temperature, and can have the wrong sign where couplings compete.", "A coupling's neighbours are the number of such pairs that an atom of its first site has, on average.", "The values leave out spin–orbit coupling.", "The remaining notes are on the crystal's structure and ground state.", "r²SCAN can give a metal moments that are too large, or that the real one lacks, and can choose the wrong order."], "caution": "Some of these results are doubtful; see the notes after them.", "structure": {"cell": {"a": 3.573, "c": 6.342}, "sites": [["Hf", "1a", 0, 0, 0], ["Ti", "2h", 0.5, 0.5, 0.2549], ["Bi", "1b", 0, 0, 0.5]], "relaxed_in": "r²SCAN", "starting_structure": "a calculated one from the Alexandria database"}, "values": {"neel_temperature_K": null, "mean_field_temperature_K": null, "curie_weiss_temperature_K": -341, "model_keeps_the_order": false, "magnon_bandwidth_meV": null, "mean_spins_with_what_they_induce_μB": {"Ti": 0.99}, "chief_couplings": [{"pair": "Ti–Ti", "distance_Å": 3.11, "neighbours": 1, "spins": "opposed", "J_meV": 18.1}, {"pair": "Ti–Ti", "distance_Å": 3.23, "neighbours": 1, "spins": "opposed", "J_meV": -37.0}, {"pair": "Ti–Ti", "distance_Å": 3.57, "neighbours": 4, "spins": "opposed", "J_meV": -31.7}, {"pair": "Ti–Ti", "distance_Å": 4.74, "neighbours": 4, "spins": "parallel", "J_meV": -4.2}, {"pair": "Ti–Ti", "distance_Å": 4.82, "neighbours": 4, "spins": "parallel", "J_meV": 11.1}, {"pair": "Ti–Ti", "distance_Å": 5.93, "neighbours": 4, "spins": "opposed", "J_meV": -5.6}, {"pair": "Ti–Ti", "distance_Å": 6.0, "neighbours": 4, "spins": "opposed", "J_meV": 6.9}]}, "ground_state": {"method": "r²SCAN", "program": "dft", "energy_above_hull_meV_per_atom": 49, "magnetic_order": "antiferromagnetic"}, "notes_on_the_results": {"notes": ["The state that began with all its spins parallel has lost its moments, and lies 21 meV per spin above this order in r²SCAN, which is far less than parallel spins do in the model. So its spins don't follow the model, and none of these values can be relied on.", "In this calculation it is a metal.", "All of one atom's couplings add up to: Ti +151 meV. In such a sum each counts as positive where it favours this order. The model fades them out between 12 and 24 Å, and each sum is of the faded ones, though the chief couplings are given whole. In the model, parallel spins lie 120 meV per spin above this order, with the structure held.", "Cooled in UppASD, the model ends in another collinear order, 12 meV per spin below this order. That gain is 13.7% of the cooled state's energy. In that state the Ti–Ti pairs at 3.11 Å that are opposed in this order have a mean cosine of +1.00, and the Ti–Ti pairs at 5.93 Å that are opposed in this order have a mean cosine of +1.00.", "In a classical Monte Carlo (UppASD) the cooled state orders at 381 K, against 678 K in mean field. Since that state isn't the collinear order that was calculated, neither of its temperatures is given as a value. Couplings from small turns may not hold so far from the calculated order, so they suggest only that turning some spins would lower it. Moments this small change their size as they turn, which the model leaves out, so the temperatures may be wrong by a factor of two or more.", "The response is on a k-mesh of 576 points, with a smearing of 0.1 eV.", "A metal's distant couplings converge slowly. In our test on 142 metals of up to 16 atoms, by the force theorem, a k-mesh 1.5 times as fine, with the couplings faded out by 36 Å, changed the mean-field temperature by a median 1%. It changed those stiffnesses and magnon speeds that we would give as values by a median 3%, and one in ten by over 14%, and it reversed the order's stability against small turns in 9 of the metals."]}, "run_times": {"this_property": ["r²SCAN single point (8 atoms, 96 k-points, spin-polarised, light settings): 10 s on 4 vCPUs (AMD EPYC).", "r²SCAN single point with exchange couplings (8 atoms, 576 k-points, spin-polarised): 15 min on 8 vCPUs (Intel Xeon).", "UppASD, classical Heisenberg Monte Carlo temperature scan with the model's ground state (4 spins and 2,876 couplings per cell, supercells of some thousands of spins): 8.9 min on 4 vCPUs (AMD EPYC).", "Together these used 2.5 vCPU-hours."]}}